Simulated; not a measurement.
{"formula": "ZrNi4Al8", "space_group": "I4/mmm", "property": "orbital make-up of the electronic states", "method": {"name": "r²SCAN, with Löwdin's projections of the states", "program": "our DFT code", "known_error": "In our tests on 61 crystals, our DFT code and VASP agreed within 0.05 eV on a centre and 1 point on a share nine times in ten, but another choice of orbitals often changes a share by 10 to 60% of itself, and typically moves a centre by 0.1 eV, or by 0.3 for an early metal's d and 0.7 for a metal's p."}, "notes": ["Our DFT code projects the states on free atoms' orbitals, made orthogonal by Löwdin's method, and our own script averages over energy, so counts and shares are approximate.", "A shell's centre is the mean energy of the middle 80% of its filled states, over all its element's atoms, and its marks are the means around their 10% and 90% points. Its count includes its share of the bonds, so a formally empty shell has one too.", "Energies are from the Fermi level, and states are counted down to −12 eV, or −17 for Zr 4d and Al 3p. A shell may have gaps between its marks, so its centre is a mean and needn't be a level. Weight in a distant band can pull a mark far out, and the centre too.", "Densities of states are of both spins, and are converged to about 5%, except beside narrow peaks and in dips. Those at the Fermi level are averaged over about 0.1 eV, so beside a steep edge they take in its tail.", "The rest of the states lies in shells that aren't named, such as most elements' outer s, or in no orbital, as between the atoms. Most metals' empty p shells aren't projected on, so their neighbours' counts and shares take in part of that weight."], "structure": {"cell": {"a": 8.431, "c": 5.025}, "sites": [["Zr", "2a", 0, 0, 0], ["Ni", "8f", 0.25, 0.25, 0.25], ["Al", "8i", 0.3399, 0, 0], ["Al", "8j", 0.2809, 0.5, 0]], "relaxed_in": "r²SCAN", "starting_structure": "a calculated one from the Alexandria database"}, "values": {"filled_shells": {"Zr 4d": {"electrons_per_atom": 3.3, "centre_eV": -2.35, "lower_mark_eV": -5.8, "upper_mark_eV": -0.3}, "Ni 3d": {"electrons_per_atom": 8.9, "centre_eV": -2.46, "lower_mark_eV": -4.0, "upper_mark_eV": -1.2}, "Al 3p": {"electrons_per_atom": 2.3, "centre_eV": -4.25, "lower_mark_eV": -8.4, "upper_mark_eV": -1.1}}, "states_at_the_fermi_level_per_eV_per_atom": 0.46, "mean_states_per_eV_per_atom_in_ranges_from_the_fermi_level": {"−1.5 to 0 eV": 0.56, "−0.3 to 0 eV": 0.44, "0 to 0.3 eV": 0.38, "0 to 1.5 eV": 0.3}, "shares_at_the_fermi_level_percent": {"Ni 3d": 35, "Al 3p": 29, "Zr 4d": 25, "the rest": 12}, "states_at_the_fermi_level_per_eV_per_atom_of_its_element": {"Zr 4d": 1.48, "Ni 3d": 0.52, "Al 3p": 0.21}}, "ground_state": {"method": "r²SCAN", "program": "our DFT code", "energy_above_hull_meV_per_atom": 24, "magnetic_order": "none"}, "notes_on_the_results": {"notes": ["Within 1.5 eV of the Fermi level the density of states, per eV and atom and averaged over about 0.1 eV, is highest (1.45) at the lower end of that range. Within 1.5 eV of the Fermi level it is lowest (0.25) at +1.05 eV."]}, "run_times": {"this_property": ["Our DFT code, r²SCAN single point with density of states (13 atoms, 8×8×8 k-mesh, 15×15×15 k-mesh for the density of states): 21 s on 16 vCPUs (AMD EPYC)."]}}